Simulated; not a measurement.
{"formula": "Cd4Te3Se", "space_group": "R3m", "property": "infrared spectrum", "method": {"name": "r²SCAN+rVV10, from the harmonic vibrations at Γ and the Born charges, with the response to a field in r²SCAN", "program": "dft", "known_error": "In our tests of r²SCAN on 200 measured infrared and Raman lines of 41 crystals, half of the frequencies were within 1.6% and nine in ten within 7%, soft ones worst, but no intensity was compared with a measurement."}, "notes": ["By symmetry, the optical modes are 7A1 + 7E, seen in both Raman and infrared spectra.", "Only a few kinds of bond are examined in naming a mode's motion, so it may also stretch others.", "The lines are at their harmonic, transverse frequencies. Stability away from Γ wasn't calculated. Intensities are areas, averaged over directions and for a mole of the formula as it's written. A relative one has the largest as 100. Brackets give the direction of the field that is absorbed. Only the main shares of the kinetic energy are given.", "The values leave out spin–orbit coupling.", "The remaining notes are on the crystal's structure and ground state.", "Without spin–orbit coupling, a narrow gap in r²SCAN+rVV10 of a compound of Sb, Te, Hg or Tl can be too wide as well as too narrow.", "With spin–orbit coupling a gap in r²SCAN+rVV10 is usually too narrow, so it needn't be nearer the real one than the gap without."], "values": {"infrared_active_lines": 14, "strongest_line_cm-1": 145, "its_intensity_km_per_mol": 681, "total_intensity_km_per_mol": 1060, "highest_polar_longitudinal_frequency_cm-1": 192, "lines": [{"frequency_cm-1": 23, "symmetry": "E (⊥ c)", "relative_intensity": 0, "raman_active": true, "kinetic_energy": "Cd 52%, Te 44%"}, {"frequency_cm-1": 24, "symmetry": "E (⊥ c)", "relative_intensity": 0, "raman_active": true, "kinetic_energy": "Cd 52%, Te 45%"}, {"frequency_cm-1": 29, "symmetry": "E (⊥ c)", "relative_intensity": 0, "raman_active": true, "kinetic_energy": "Cd 61%, Se 21%, Te 19%"}, {"frequency_cm-1": 72, "symmetry": "A1 (∥ c)", "relative_intensity": 0, "raman_active": true, "kinetic_energy": "Cd 51%, Te 46%"}, {"frequency_cm-1": 76, "symmetry": "A1 (∥ c)", "relative_intensity": 0, "raman_active": true, "kinetic_energy": "Cd 58%, Te 27%, Se 15%"}, {"frequency_cm-1": 112, "symmetry": "A1 (∥ c)", "relative_intensity": 0, "raman_active": true, "kinetic_energy": "Cd 70%, Te 22%"}, {"frequency_cm-1": 144, "symmetry": "A1 (∥ c)", "relative_intensity": 35, "raman_active": true, "kinetic_energy": "Te 54%, Cd 45%", "motion": "stretches Cd–Te"}, {"frequency_cm-1": 145, "symmetry": "E (⊥ c)", "relative_intensity": 100, "raman_active": true, "kinetic_energy": "Cd 51%, Te 37%", "motion": "stretches Cd–Te"}, {"frequency_cm-1": 146, "symmetry": "E (⊥ c)", "relative_intensity": 0, "raman_active": true, "kinetic_energy": "Cd 49%, Te 48%", "motion": "stretches Cd–Te"}, {"frequency_cm-1": 147, "symmetry": "E (⊥ c)", "relative_intensity": 0, "raman_active": true, "kinetic_energy": "Cd 47%, Te 44%", "motion": "stretches Cd–Te"}, {"frequency_cm-1": 150, "symmetry": "E (⊥ c)", "relative_intensity": 3, "raman_active": true, "kinetic_energy": "Se 40%, Cd 39%, Te 21%", "motion": "stretches Cd–Se and Cd–Te"}, {"frequency_cm-1": 153, "symmetry": "A1 (∥ c)", "relative_intensity": 9, "raman_active": true, "kinetic_energy": "Te 53%, Cd 42%", "motion": "stretches Cd–Te"}, {"frequency_cm-1": 161, "symmetry": "A1 (∥ c)", "relative_intensity": 0, "raman_active": true, "kinetic_energy": "Te 51%, Cd 48%", "motion": "stretches Cd–Te"}, {"frequency_cm-1": 186, "symmetry": "A1 (∥ c)", "relative_intensity": 7, "raman_active": true, "kinetic_energy": "Se 60%, Cd 36%", "motion": "stretches Cd–Se"}]}, "structure": {"cell": {"a": 4.536, "c": 44.43}, "sites": [["Cd", "3a", 0, 0, 0], ["Cd", "3a", 0, 0, 0.2473], ["Cd", "3a", 0, 0, 0.4948], ["Cd", "3a", 0, 0, 0.7424], ["Te", "3a", 0, 0, 0.184], ["Te", "3a", 0, 0, 0.4315], ["Te", "3a", 0, 0, 0.9364], ["Se", "3a", 0, 0, 0.6829]], "relaxed_in": "r²SCAN+rVV10", "starting_structure": "a calculated one from the Alexandria database"}, "ground_state": {"method": "r²SCAN+rVV10", "program": "dft", "energy_above_hull_meV_per_atom": 14, "magnetic_order": "none"}, "notes_on_the_results": {"notes": ["The Born charges, as means over directions and each element's atoms, are 2.23 for Cd, −2.15 for Te and −2.46 for Se.", "The remaining notes are on the crystal's structure and ground state.", "Another structure of this formula, one from the Materials Project in space group Pmm2, lies 6 meV per atom below the crystal."]}, "run_times": {"this_property": ["r²SCAN+rVV10 finite-difference Γ-point phonons with their ground state (8 atoms, 128 k-points): 89 s on 16 vCPUs (AMD EPYC).", "r²SCAN DFPT permittivity and Born charges with their ground state (8 atoms, 128 k-points, 432-point k-mesh for the density and further k-points of its own for the field's response): 1.9 min on 16 vCPUs (AMD EPYC).", "Together these used 54 vCPU-minutes."]}}